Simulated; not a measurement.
{"formula": "La4CoSi", "space_group": "P-1", "property": "relaxed structure and formation energy", "method": {"name": "r²SCAN", "program": "dft", "known_error": "On magnetic metals in our tests, it missed measured formation enthalpies by 0.08 eV per atom and volumes by 2% on average. Its competing phases and elements may have used any of our builds. Put on one zero, their energies agreed within 0.13 meV per atom in nine of ten, but about one magnetic run in fifty ended in another state."}, "notes": ["A learned potential took the relaxation's first steps, and DFT finished it. No distortion of lower symmetry was looked for, except any that an order of spins or orbitals brings, so the crystal may be unstable against one.", "The hull is built from a list of measured and predicted phases of these elements, in the same method. Most of those were relaxed by a learned potential and then loosely by DFT, which in a few left the potential's cell as it was.", "In our tests the cohesive energies of 22 transition metals missed by 0.4 eV per atom on average, and a compound carries its elements' errors in proportion.", "The states at the Fermi level are averaged over about 0.1 eV.", "A label such as La1 counts that element's sites, in the structure's order.", "The formation energy is relative to double hcp La, ferromagnetic fcc Co (lower in r²SCAN than its usual form) and diamond Si.", "Our list of phases has no other structure of this formula, so none was compared.", "r²SCAN puts the magnetic metals Cr, Fe and Co too low in energy beside many of their compounds, so one that has been made can seem unstable, most of all where that element is among its competing phases. In our tests, the formation energies of CoSb, Co₂P, Zr₂Co, HfCo₂, FeGe, FeSi and Cr₃Si lay about 0.1 to 0.2 eV per atom above measured ones, but those of Pt's alloys with Cr or Fe (CrPt₃, FePt, FePt₃ and Fe₃Pt) lay about as far below."], "caution": "Some of these results are doubtful; see the notes after them.", "structure": {"cell": {"a": 6.418, "b": 7.665, "c": 8.375, "alpha": 112.56, "beta": 104.38, "gamma": 99.57}, "sites": [["La", "2i", 0.0576, 0.2448, 0.3691], ["La", "2i", 0.2166, 0.3183, 0.8811], ["La", "2i", 0.3366, 0.9334, 0.1054], ["La", "2i", 0.372, 0.7239, 0.4105], ["Co", "2i", 0.1589, 0.9946, 0.4449], ["Si", "2i", 0.4095, 0.6276, 0.7515]], "relaxed_in": "r²SCAN", "before_relaxation": {"source": "a calculated one from the Alexandria database", "space_group": "C2/c", "cell": {"a": 8.937, "b": 14.184, "c": 6.386, "beta": 122.09}, "sites": [["La", "8f", 0.1211, 0.1901, 0.0843], ["La", "8f", 0.2254, 0.4408, 0.3136], ["Co", "4e", 0, 0.0109, 0.25], ["Si", "4e", 0, 0.6251, 0.25]]}}, "values": {"formation_energy_eV_per_atom": -0.275, "energy_above_hull_meV_per_atom": 62, "cohesive_energy_eV_per_atom": 4.46, "band_gap_eV": 0.0, "states_at_fermi_level_per_eV_per_atom": 0.78, "unenhanced_sommerfeld_coefficient_mJ_per_K2_per_mol_of_atoms": 1.85, "density_g_per_cm3": 6.06, "volume_Å3_per_atom": 29.37, "magnetic_order": "antiferromagnetic", "kind_of_order_is_decided_in_this_method": false, "net_moment_μB_per_formula_unit": 0.0, "dimensions_of_bonding": 3, "is_polar": false, "nearest_neighbours_Å": {"La–Co": 2.38, "La–Si": 3.09}, "neighbours": {"La1": "2 Co at 2.38 and 3.19 Å, 3 Si (1 at 3.31, 1 at 3.35 and 1 at 3.88 Å) and 8 La at 3.59 to 3.98 Å", "La2": "2 Co at 2.97 and 3.42 Å, 2 Si at 3.16 and 3.23 Å and 10 La at 3.71 to 4.20 Å", "La3": "2 Si at 3.09 and 3.20 Å, 1 Co at 3.22 Å and 7 La at 3.33 to 3.80 Å", "La4": "2 Co at 2.63 and 3.03 Å, 2 Si at 3.18 and 3.23 Å and 9 La at 3.48 to 4.06 Å", "Co": "7 La (2 at 2.38 to 2.63 and 5 at 2.97 to 3.42 Å) and 1 Co at 2.44 Å", "Si": "9 La (8 at 3.09 to 3.35 and 1 at 3.88 Å)"}, "lowest_mixture_of_other_formulas": [{"formula": "La5CoSi2", "space_group": "Pbam", "share_of_atoms": 0.571, "formation_energy_eV_per_atom": -0.477, "structure_is_by_analogy": true}, {"formula": "La4Co", "space_group": "I4_1/amd", "share_of_atoms": 0.357, "formation_energy_eV_per_atom": -0.05, "structure_is_from": "Alexandria"}, {"formula": "LaCoSi", "space_group": "P4/nmm", "share_of_atoms": 0.071, "formation_energy_eV_per_atom": -0.642, "structure_is_from": "the Materials Project"}], "energy_above_that_mixture_meV_per_atom": 62}, "notes_on_the_results": {"notes": ["The crystal's relaxation began in space group C2/c with 12 atoms in the primitive cell, and didn't keep that symmetry.", "The magnetic order is undecided, since the lowest states are too close to rank with confidence. DFT often gives a metal weak moments that the real one lacks, so this one's may not be real."]}, "run_times": {"relaxation_and_ground_state": ["The learned potential PET-OMat, first guess at the structure, which DFT may not use (12 atoms): 7 s on 4 vCPUs (Intel Xeon).", "r²SCAN single point, 2 runs (12 atoms): 17 s (90 k-points, light settings) and 68 s (36 k-points, spin-polarised) on 4 vCPUs (Intel Xeon).", "r²SCAN single point, 26 runs (spin-polarised): from 13 s (12 atoms, 90 k-points, light settings) to 8.9 min (24 atoms, 144 k-points) on 16 vCPUs, summing to 38 min.", "r²SCAN relaxation, 8 runs (spin-polarised): from 40 s (12 atoms, 120 k-points, 7 steps) to 26 min (24 atoms, 144 k-points, 10 steps) on 16 vCPUs, summing to 88 min.", "r²SCAN single point (12 atoms, 90 k-points, spin-polarised, light settings): 2.6 min on 16 vCPUs (AMD EPYC).", "r²SCAN single point with band energies (24 atoms, 144 k-points, bands at 208 k-points, spin-polarised): 7.0 min on 16 vCPUs (Intel Xeon).", "Together these used 36 vCPU-hours."]}}